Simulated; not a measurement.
{"material": "amorphous Ge₃₁Sb₁₆As₁₁Se₄₂", "nominal_atomic_percent": {"As": 11.0, "Ge": 31.0, "Sb": 16.0, "Se": 42.0}, "how_its_cells_were_made": "A learned potential (a NEP) cooled 6 melts of about 100 atoms (starting temperature 1200 K) at 0.7 K/ps, under 0.3 GPa, and another, PET-MAD, annealed them. VASP, in r²SCAN+rVV10 without spin, then relaxed each glass's atoms and volume at 0 K. The melts were cooled under a load, which was chosen to bring six trial glasses near their measured densities. So fast a quench leaves more disorder than a real glass has, and the composition may really crystallise or unmix.", "cell": "Number 3 of 6. One cell's values scatter about the glass's.", "atoms_in_the_cell": {"As": 11, "Ge": 30, "Sb": 15, "Se": 41}, "structure": {"method": "A learned potential's quench, last relaxed in r²SCAN+rVV10 by our DFT code.", "cubic_cell_side_angstrom": 13.854, "positions_angstrom": {"As": [[4.53, 0.7, 10.38], [10.9, 12.35, 2.62], [4.46, 10.25, 9.37], [3.06, 1.47, 7.13], [10.13, 0.24, 4.21], [13.01, 1.84, 1.65], [11.25, 7.66, 8.58], [9.49, 11.64, 11.61], [7.99, 13.37, 10.62], [12.62, 7.37, 6.48], [11.22, 11.48, 9.86]], "Ge": [[12.7, 2.91, 9.27], [8.68, 7.39, 3.28], [5.37, 0.18, 3.09], [1.27, 5.51, 10.13], [1.01, 8.28, 7.14], [11.4, 0.17, 0.83], [12.13, 9.34, 4.85], [10.22, 9.89, 8.28], [0.48, 12.4, 0.09], [11.17, 12.92, 6.11], [2.38, 7.47, 9.14], [13.28, 5.1, 4.57], [5.46, 4.36, 9.51], [11.66, 2.17, 3.76], [2.21, 7.15, 3.73], [9.65, 1.22, 11.59], [0.06, 4.98, 2.11], [8.06, 3.87, 6.68], [5.88, 5.17, 6.2], [7.87, 9.96, 10.88], [5.15, 9.01, 13.31], [6.45, 10.74, 2.27], [5.4, 1.26, 6.76], [11.69, 5.23, 12.43], [10.86, 7.82, 12.75], [3.64, 6.0, 0.49], [1.26, 2.16, 12.21], [7.2, 7.72, 0.27], [4.41, 12.65, 8.85], [5.57, 10.62, 11.5]], "Sb": [[1.96, 13.76, 10.74], [9.35, 3.78, 3.81], [9.63, 4.9, 10.22], [2.87, 2.85, 3.21], [4.62, 11.1, 5.74], [10.69, 0.01, 8.67], [12.54, 8.72, 10.75], [5.01, 7.15, 9.23], [5.16, 4.52, 3.59], [1.92, 9.92, 10.3], [13.39, 11.48, 3.47], [11.24, 9.94, 0.66], [6.75, 3.68, 1.28], [5.93, 13.17, 12.29], [1.99, 3.89, 0.66]], "Se": [[4.37, 1.49, 1.4], [13.23, 0.7, 8.58], [8.12, 10.04, 0.73], [13.49, 12.75, 5.69], [0.05, 4.67, 8.27], [7.16, 2.04, 8.15], [4.33, 10.36, 1.28], [12.8, 2.88, 11.62], [5.62, 5.07, 13.29], [13.77, 6.53, 11.92], [4.48, 7.01, 2.69], [6.23, 12.78, 7.07], [12.52, 13.23, 12.7], [6.34, 1.82, 4.56], [7.72, 5.56, 8.52], [3.19, 7.73, 12.75], [8.81, 5.39, 1.65], [2.04, 9.1, 5.06], [0.68, 13.77, 2.16], [13.21, 2.78, 5.43], [2.68, 3.85, 11.0], [11.12, 8.18, 2.78], [5.38, 7.48, 6.67], [0.59, 7.36, 2.06], [10.51, 3.24, 8.41], [6.6, 9.81, 4.42], [2.63, 12.66, 13.03], [3.65, 12.65, 3.88], [7.89, 9.6, 8.54], [2.62, 12.94, 7.31], [10.18, 10.56, 5.91], [7.25, 12.96, 2.24], [1.92, 5.23, 5.06], [11.88, 4.64, 0.93], [0.63, 10.44, 8.09], [9.74, 5.99, 5.09], [8.24, 3.26, 11.64], [8.49, 7.77, 11.89], [0.11, 10.07, 0.36], [9.34, 1.05, 0.21], [4.15, 4.07, 7.39]]}}, "density": {"method": "The volume that VASP's r²SCAN+rVV10 gave after the learned potential's quench.", "known_error": "It was about 4% under the measured density in 32 chalcogenide glasses and films.", "g_per_cm3": 5.04}, "thermal_conductivity": {"method": "Calculated by the harmonic theory of Allen and Feldman, in r²SCAN+rVV10 without spin, by our plane-wave PAW DFT code. That relaxed the cell's atoms again at its volume, to 0.003 eV/Å, and found its force constants by perturbation theory, at 300 eV and Γ. They were interpolated to 4×4×4 wavevectors. The long-ranged forces of the Born charges are left out in this cell, and the levels there are smeared by 0.05 eV. A mode's diffusivity sums its couplings to the others by the heat flux, and we gave that sum's delta function a Gaussian's standard deviation of 0.42 meV, which is four spacings of the lower half of the modes. The modes have Bose–Einstein statistics, and the structure is frozen at every temperature. Anharmonicity, the long free paths of sound waves, any electrons' heat and a film's interfaces are left out.", "known_error": "It usually reads low, and it failed its check on changes. For about 35 chalcogenide glasses and films at room temperature, it gave a median of about 0.75 of the measured value, and 0.6 to 1.15 for eight in ten. Most bulk selenides read about 0.7, as did Ge₂Sb₂Te₅, the best-measured film, while one laboratory's films and two Te-rich glasses mostly read high. It followed the changes among bulk Ge–Ga–Se glasses, but among like tellurides it did worse than assuming none. Other temperatures are unchecked, and many such glasses soften or crystallise below 600 K.", "at_300_k_w_per_m_k": 0.173, "along_x_y_and_z_at_300_k_w_per_m_k": [0.149, 0.193, 0.176], "by_temperature_w_per_m_k": {"100 K": 0.157, "150 K": 0.166, "200 K": 0.17, "250 K": 0.172, "300 K": 0.173, "400 K": 0.174, "500 K": 0.174, "600 K": 0.175}, "notes_on_the_results": {"cautions": ["Its response to a field was very uneven, or off by over 10% by the program's estimate, so it was run again without the field."]}}, "run_times": ["r²SCAN+rVV10 relaxation, perturbation theory with a field and Allen–Feldman sums in our DFT code (97 atoms): 1,167 s on 16 vCPUs (AMD EPYC).", "r²SCAN+rVV10 relaxation, perturbation theory and Allen–Feldman sums in our DFT code (97 atoms): 857 s on 16 vCPUs (AMD EPYC)."]}